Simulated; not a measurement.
{"formula": "K3OCl", "space_group": "Pnma", "property": "orbital make-up of the electronic states", "method": {"name": "r²SCAN+rVV10, with Löwdin's projections of the states", "program": "our DFT code", "known_error": "In our tests on 61 crystals, our DFT code and VASP agreed within 0.05 eV on a centre and 1 point on a share nine times in ten, but another choice of orbitals often changes a share by 10 to 60% of itself, and typically moves a centre by 0.1 eV, or by 0.3 for an early metal's d and 0.7 for a metal's p."}, "notes": ["Our DFT code projects the states on free atoms' orbitals, made orthogonal by Löwdin's method, and our own script averages over energy, so counts and shares are approximate.", "A shell's centre is the mean energy of the middle 80% of its filled states, over all its element's atoms, and its marks are the means around their 10% and 90% points. Its count includes its share of the bonds, so a formally empty shell has one too.", "What a shell has below the lowest energy that is counted, as in the 2s bands of N, O and F, is left out, so its count can be short.", "Energies are from the valence-band top, and states are counted down to −12 eV, or −17 for K 3p. A shell may have gaps between its marks, so its centre is a mean and needn't be a level. Weight in a distant band can pull a mark far out, and the centre too.", "The shares of the highest filled and the lowest empty state are means over any states that are degenerate with them. Those within 0.3 eV can differ, since a flatter band nearby can outweigh that state.", "The remaining notes are on the crystal's structure and ground state.", "The gap in r²SCAN+rVV10 is typically 20 to 30% too narrow, by our tests."], "caution": "Some of these results are doubtful; see the notes after them.", "values": {"filled_shells": {"K 3p": {"electrons_per_atom": 6.0, "centre_eV": -13.9, "lower_mark_eV": -14.2, "upper_mark_eV": -13.4}, "O 2p": {"electrons_per_atom": 5.4, "centre_eV": -0.44, "lower_mark_eV": -0.8, "upper_mark_eV": -0.1}, "Cl 3p": {"electrons_per_atom": 5.7, "centre_eV": -4.38, "lower_mark_eV": -4.5, "upper_mark_eV": -4.3}}, "shares_within_0.3_eV_of_the_valence_band_top_percent": {"O 2p": 92, "the rest": 7}, "shares_within_0.3_eV_of_the_conduction_band_bottom_percent": {"O 2p": 2, "Cl 3p": 1, "the rest": 97}, "shares_of_the_highest_filled_state_percent": {"O 2p": 94, "the rest": 6}, "shares_of_the_lowest_empty_state_percent": {"the rest": 100}}, "structure": {"cell": {"a": 7.265, "b": 10.146, "c": 7.09}, "sites": [["K", "4c", 0.022, 0.25, 0.0721], ["K", "8d", 0.2082, 0.0383, 0.7069], ["O", "4a", 0, 0, 0], ["Cl", "4c", 0.4532, 0.25, 0.9876]], "relaxed_in": "r²SCAN+rVV10", "starting_structure": "a calculated one from the Materials Project"}, "ground_state": {"method": "r²SCAN+rVV10", "program": "our DFT code", "energy_above_hull_meV_per_atom": 23, "magnetic_order": "none"}, "notes_on_the_results": {"notes": ["The highest energy at which K 3p holds most of the states is −12.88 eV, and the next band begins 8.30 eV above that.", "The rest of the states lies in shells that aren't named, such as most elements' outer s, or in no orbital, as between the atoms. At the conduction-band bottom it is so large that the named shells are a poor description. Most metals' empty p shells aren't projected on, so their neighbours' counts and shares take in part of that weight.", "The remaining notes are on the crystal's structure and ground state.", "Only estimates put some other structures of this formula higher, so one may still be lower. They rest on stored DFT results in our DFT code's r²SCAN, shifted by a fit to the scale of our DFT code's r²SCAN+rVV10. Only the shift depends on structures that a learned potential relaxed."]}, "run_times": {"this_property": ["Our DFT code, r²SCAN+rVV10 single point with density of states (20 atoms, 48 k-points, 384-point k-mesh for the density of states): 51 s on 16 vCPUs (AMD EPYC)."]}}